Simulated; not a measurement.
{"formula": "Sr6ZnIn3", "space_group": "P2_1/m", "property": "plasma frequency and Fermi velocity", "method": {"name": "r²SCAN", "program": "The DFT code and BoltzTraP2 26.3.1", "known_error": "In our tests on 28 metals, its plasma frequencies missed the measured ones by 13% in the median and were mostly too high, most of all in the magnets Fe and FeSn, at 1.7 and 2.6 times the measured."}, "notes": ["BoltzTraP2 interpolated the bands from 4512 irreducible k-points. The sums over the Fermi surface are at 300 K, without spin–orbit coupling. The plasma frequency is Drude's, unscreened. All electrons are taken to have one mean free path λ, which isn't calculated. Correlations that make electrons heavier are left out."], "values": {"plasma_frequency_eV": 1.33, "rms_fermi_velocity_1e5_m_per_s": 2.5, "resistivity_times_mean_free_path_1e-16_ohm_m2": 74.2, "lowest_plasma_frequency_eV": 1.01, "highest_plasma_frequency_eV": 1.65, "resistivity_times_mean_free_path_along_best_axis_1e-16_ohm_m2": 49.0, "resistivity_times_mean_free_path_along_worst_axis_1e-16_ohm_m2": 124}, "structure": {"cell": {"a": 10.05, "b": 5.726, "c": 13.271, "beta": 112.16}, "sites": [["Sr", "2e", 0.0191, 0.25, 0.4155], ["Sr", "2e", 0.2573, 0.25, 0.9983], ["Sr", "2e", 0.3724, 0.25, 0.3626], ["Sr", "2e", 0.375, 0.25, 0.647], ["Sr", "2e", 0.6559, 0.25, 0.1706], ["Sr", "2e", 0.8286, 0.25, 0.8397], ["Zn", "2e", 0.5446, 0.25, 0.9078], ["In", "2e", 0.0761, 0.25, 0.7217], ["In", "2e", 0.7422, 0.25, 0.5298], ["In", "2e", 0.9749, 0.25, 0.1336]], "relaxed_in": "r²SCAN", "starting_structure": "a calculated one from the Alexandria database"}, "ground_state": {"method": "r²SCAN", "program": "dft", "energy_above_hull_meV_per_atom": 47, "magnetic_order": "none"}, "notes_on_the_results": {"notes": ["The plasma frequency is 1.65 eV along b, 1.26 along [10−1] and 1.01 at 15° from [101], with a root mean square of 1.33. On their own k-mesh, these sums have 0.38 states per eV and atom at the Fermi level.", "The resistivity times λ is 49.0 × 10⁻¹⁶ Ω m² along b, 83.6 at 10° from [10−1] and 124 at 7° from [101], with a harmonic mean of 74.2."]}, "run_times": {"this_property": ["r²SCAN single point with band energies, 13 runs (20 atoms, 72 k-points): from 23 s (bands at 33 k-points) to 3.9 min (bands at 1,504 k-points) on 16 vCPUs, summing to 25 min.", "BoltzTraP2, band interpolation and Boltzmann transport, 5 runs (20 atoms, 9 bands): from 2 s (33 irreducible k-points) to 12 s (1,634 irreducible k-points) on 4 vCPUs (AMD EPYC), summing to 23 s.", "BoltzTraP2, band interpolation and Boltzmann transport (20 atoms, 9 bands, 4,512 irreducible k-points): 47 s on 32 vCPUs (AMD EPYC).", "Together these used 7.2 vCPU-hours."]}}